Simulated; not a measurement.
{"formula": "FrNa2SbS4", "space_group": "I-42m", "property": "refractive index and optical absorption", "method": {"name": "r²SCAN+rVV10 by independent particles, moved to HSE06's gap, without excitons, local fields, phonons or spin–orbit coupling", "program": "dft", "known_error": "In our tests on 54 crystals with direct gaps over 1.2 eV, it missed the refractive index measured below the gap by 3% on average, while Abbe numbers were about a quarter too high, and absorption near the edge was often only half the measured."}, "notes": ["If p, d or f levels of Sb form a band edge, spin–orbit coupling mixes them, which can brighten a weak or forbidden transition, though not one that parity forbids.", "The onsets share the error of HSE06's gap. In our tests on 150 semiconductors to which it gave 1 to 4 eV, HSE06 missed the measured gap by 0.3 eV on average, and was up to about 1 eV too narrow in ionic ones.", "Coordinates of k are in the reciprocal axes of the conventional cell.", "The remaining notes are on the crystal's structure and ground state.", "Nearly all the compounds of Fr from which the hull is built are copies of like elements' compounds, so a missing competing phase is likelier than usual.", "The gap in r²SCAN+rVV10 is typically 20 to 30% too narrow, by our tests."], "caution": "Some of these results are doubtful; see the notes after them.", "values": {"refractive_index_at_long_wavelengths": 1.99, "electronic_permittivity": 3.97, "refractive_index_at_589_nm": 2.07, "refractive_index_at_589_nm_by_polarisation": {"across c": 2.08, "along c": 2.06}, "birefringence_at_long_wavelengths": 0.021, "birefringence_at_589_nm": 0.023, "abbe_number": 16, "onset_of_direct_absorption_at_1_per_μm_eV": 3.57, "onset_above_band_gap_eV": 0.11, "onset_of_direct_absorption_at_10_per_μm_eV": 3.82, "direct_absorption_at_589_nm_per_μm": 0, "efficiency_of_an_ideal_solar_cell_0.5_μm_thick_by_direct_absorption_percent": 1.0}, "structure": {"cell": {"a": 7.339, "c": 8.926}, "sites": [["Fr", "2a", 0, 0, 0], ["Na", "4d", 0, 0.5, 0.25], ["Sb", "2b", 0, 0, 0.5], ["S", "8i", 0.1858, 0.1858, 0.3511]], "relaxed_in": "r²SCAN+rVV10", "starting_structure": "a guess, made by putting other elements into another crystal's structure, with its cell estimated from like compounds, by learned potentials and a fit to DFT's volumes"}, "ground_state": {"method": "r²SCAN+rVV10", "program": "dft", "energy_above_hull_meV_per_atom": 12, "magnetic_order": "none"}, "notes_on_the_results": {"notes": ["Every transition is moved up by 0.72 eV, which makes the least direct gap 3.51 eV, as in HSE06. The band gap in HSE06 is 3.45 eV, and without phonons nothing is absorbed between the two.", "The transition across r²SCAN+rVV10's least direct gap, at the zone-boundary point k = (0, 0, 1), is forbidden or nearly so: its Kane energy 2|p|²/m is under 0.01 eV. The first transition at that point whose mean Kane energy is 1 eV or more lies 1.97 eV higher.", "The polarisations' onsets lie close together: their spread, from where one reaches 1 per μm to where all do, is 0.02 eV.", "Up to 11 eV, the mean ε₂, smoothed by 0.1 eV, has peaks of 3.0 at 4.3 eV, 9.8 at 6.7 eV and 6.3 at 8.4 eV.", "Spin–orbit coupling, which is left out, narrows the least direct gap by 0.15 eV, and may move the onsets by as much."]}, "run_times": {"this_property": ["HSE06 single point with band energies (8 atoms, 45 k-points, bands at 5 k-points): 10 s on 16 vCPUs (AMD EPYC).", "r²SCAN+rVV10 single point with independent-particle optics, 2 runs (8 atoms, 4×4×4 k-mesh): 26 s (1 k-point for the optics, 19 empty bands) and 93 s (43 empty bands, k·p interpolation between the k-points) on 4 vCPUs (Intel Xeon).", "Together these used 11 vCPU-minutes."]}}